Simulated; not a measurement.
{"material": "amorphous Ta₈₂Al₁₈ oxide", "family": "amorphous high-κ oxides", "design": {"base": "Ta", "second": "Al", "second_percent": 18, "third": null, "third_percent": 0, "fourth": null, "fourth_percent": 0, "nitrogen": 0}, "nominal_atomic_percent": {"Al": 5.42, "O": 69.88, "Ta": 24.7}, "method": "One cell of this glass, which learned potentials quenched from the melt and DFT then relaxed. One cell's values scatter about the glass's. Springs kept the hot anions from pairing. So fast a quench leaves more disorder than a real glass has, and the composition may really crystallise or unmix. VASP then calculated the cells in r²SCAN+rVV10 at one k-point, without spin. A cell counts as relaxed if no force is over 0.15 eV/Å. A learned potential proposes how the ions follow a strain or a field, and directions in which it slides are pinned. That can leave one cell's modulus a fifth too high. The moduli are Voigt's averages, an upper bound. Neighbours are counted within 1.32 times the cation's usual distance to its three nearest anions, and their means are over the cations. The mean bond length averages each kind of bond's median. The formation energy is from the elements' crystals and molecules, whose runs had their own cutoff and k-meshes, with no correction. The electrons' responses are plain r²SCAN's. The spectrum is of independent electrons on a finer mesh, with the empty bands raised by HSE06's shift. Tauc's line is fitted where α is 30,000 to 200,000 per cm, and no gap is given where it ends well below the cells' lowest transitions. The index is at 633 nm, from ε∞ in a finite field, with that spectrum's dispersion.", "check_against_measurements": {"summary": "Against measurements on dense films and bulk glasses of oxides and oxynitrides, this method's mean error, and its root-mean-square error in a change, were: density 1% low and 5% (45 cases); Young's modulus 18% low and 21% (29 cases); index 1% high and 3% (34 cases); dielectric constant κ 3% low and 37% (76 cases); Tauc gap 13% low and 23% (31 cases, and 1 with no value). Over amorphous materials of all sorts, they were 1% high and 2% for 50 bond lengths, and 1% high and 13% for 53 coordination numbers. No formation energy or thermal conductivity was compared.", "properties": {"density": {"bar": "met", "least_change_taken_as_resolved": "12%"}, "Young's modulus": {"bar": "missed, with an error in a change of 21% (23% among films), against a bar of 11% and 64% for predicting no change", "least_change_taken_as_resolved": "26%"}, "refractive index": {"bar": "missed, with an error in a change of 4.1% among films, against a bar of 3.5% and 19% for predicting no change", "least_change_taken_as_resolved": "7%"}, "dielectric constant κ": {"bar": "missed, with an error in a change of 37% (45% among films), against a bar of 15% and 90% for predicting no change", "least_change_taken_as_resolved": "57%"}, "Tauc gap": {"bar": "missed, with an error in a change of 23%, against a bar of 9% and 39% for predicting no change", "least_change_taken_as_resolved": "26%"}, "mean bond length": {"bar": "missed, with an error in a change of 2.7% among films, against a bar of 2% and 22% for predicting no change", "least_change_taken_as_resolved": "4%"}, "mean coordination number": {"bar": "missed, with an error in a change of 13% (15% among films), against a bar of 10% and 69% for predicting no change", "least_change_taken_as_resolved": "17%"}}}, "atoms_in_the_cell": {"Al": 5, "O": 70, "Ta": 25}, "density_g_per_cm3": 6.967, "youngs_modulus_gpa": 88.322, "mean_coordination": 5.467, "mean_bond_length_angstrom": 1.932, "formation_energy_ev_per_atom": -3.043, "bulk_modulus_gpa": 51.693, "shear_modulus_gpa": 36.339, "failures": [], "structure_from_the_learned_potential": {"cubic_cell_side_angstrom": 11.177, "positions_angstrom": {"Al": [[2.849, 4.435, 3.772], [4.12, 1.62, 4.87], [10.842, 2.054, 7.149], [1.877, 10.727, 10.104], [3.913, 7.551, 3.565]], "O": [[9.609, 1.021, 3.751], [7.586, 10.575, 4.258], [8.115, 7.547, 4.405], [4.392, 6.195, 0.822], [5.641, 7.43, 3.034], [6.32, 4.061, 0.879], [5.763, 1.345, 4.379], [2.889, 0.134, 1.364], [5.954, 4.929, 3.451], [10.037, 3.182, 2.508], [0.405, 0.002, 2.78], [6.765, 0.29, 11.037], [3.459, 7.21, 7.787], [0.711, 7.077, 5.004], [8.316, 4.326, 8.354], [8.189, 3.418, 4.159], [1.733, 1.306, 10.514], [2.639, 5.022, 5.688], [9.424, 11.062, 1.209], [5.07, 9.457, 7.762], [7.948, 1.616, 6.102], [1.32, 5.753, 7.868], [6.138, 3.405, 7.126], [7.942, 5.976, 2.279], [5.816, 8.719, 5.369], [11.11, 0.541, 6.194], [2.378, 3.741, 10.816], [1.244, 6.432, 1.144], [4.009, 3.374, 4.687], [7.443, 2.614, 10.002], [0.652, 9.996, 0.077], [6.629, 7.188, 7.812], [1.033, 2.115, 1.744], [8.317, 8.882, 10.577], [3.532, 7.609, 5.348], [9.796, 5.668, 4.238], [10.454, 3.176, 5.858], [9.471, 2.115, 8.332], [5.059, 5.744, 6.355], [7.3, 1.681, 2.164], [4.143, 1.681, 6.636], [10.006, 9.059, 3.621], [1.121, 2.735, 7.9], [4.645, 1.998, 0.478], [3.021, 3.775, 2.014], [9.903, 2.194, 0.106], [2.962, 0.776, 3.978], [1.488, 8.775, 2.326], [9.566, 6.94, 6.692], [3.498, 4.045, 8.148], [3.572, 0.177, 9.357], [8.963, 4.967, 11.113], [1.246, 8.283, 7.404], [10.421, 9.323, 6.018], [7.036, 9.366, 1.968], [1.294, 10.045, 4.749], [3.853, 9.292, 3.275], [9.863, 7.778, 1.178], [8.954, 6.783, 9.275], [7.569, 5.439, 5.944], [6.828, 6.823, 0.172], [0.341, 7.558, 10.149], [0.877, 10.748, 8.594], [2.909, 10.577, 6.777], [2.572, 5.972, 10.093], [11.057, 4.236, 9.626], [2.643, 9.013, 9.98], [6.266, 0.882, 8.182], [3.124, 6.055, 3.066], [1.115, 4.087, 3.876]], "Ta": [[8.662, 6.903, 11.112], [1.937, 7.529, 9.201], [6.476, 2.152, 0.504], [4.456, 0.106, 7.819], [7.564, 1.358, 4.177], [10.527, 3.917, 4.18], [2.723, 5.373, 0.885], [10.083, 7.675, 5.016], [2.419, 10.435, 2.985], [10.657, 10.653, 4.413], [4.43, 4.041, 6.543], [2.078, 6.688, 6.259], [1.106, 10.165, 6.889], [8.175, 6.105, 7.659], [9.401, 3.49, 10.029], [1.713, 4.149, 8.953], [10.463, 1.464, 1.841], [7.466, 2.27, 7.825], [2.645, 1.988, 0.753], [6.87, 8.805, 3.827], [7.915, 10.212, 0.578], [7.688, 5.21, 4.087], [6.092, 5.761, 1.635], [0.466, 8.31, 0.82], [5.069, 7.775, 6.88]]}}, "structure_relaxed_by_dft": {"cubic_cell_side_angstrom": 11.126, "positions_angstrom": {"Al": [[2.822, 4.416, 3.762], [4.107, 1.617, 4.84], [10.814, 2.072, 7.101], [1.874, 10.695, 10.148], [3.86, 7.551, 3.544]], "O": [[9.611, 1.062, 3.747], [7.577, 10.539, 4.185], [8.058, 7.534, 4.339], [4.326, 6.242, 0.764], [5.583, 7.362, 3.031], [6.232, 4.054, 0.855], [5.754, 1.342, 4.371], [2.85, 0.063, 1.267], [5.927, 4.879, 3.41], [9.967, 3.174, 2.412], [0.425, 11.094, 2.747], [6.748, 0.291, 10.95], [3.418, 7.188, 7.776], [0.71, 7.039, 4.972], [8.309, 4.274, 8.281], [8.176, 3.433, 4.13], [1.667, 1.341, 10.48], [2.611, 4.974, 5.646], [9.342, 10.977, 1.278], [5.049, 9.418, 7.777], [7.952, 1.605, 6.055], [1.299, 5.714, 7.833], [6.13, 3.395, 7.052], [7.887, 5.995, 2.193], [5.81, 8.69, 5.388], [11.085, 0.556, 6.178], [2.421, 3.713, 10.778], [1.172, 6.356, 1.148], [4.007, 3.365, 4.64], [7.414, 2.611, 9.936], [0.6, 9.962, 0.137], [6.584, 7.13, 7.834], [1.052, 2.109, 1.795], [8.323, 8.791, 10.549], [3.505, 7.588, 5.328], [9.754, 5.669, 4.181], [10.426, 3.196, 5.819], [9.462, 2.083, 8.29], [5.032, 5.746, 6.295], [7.289, 1.703, 2.14], [4.106, 1.679, 6.604], [9.999, 9.017, 3.59], [1.155, 2.711, 7.85], [4.625, 1.947, 0.487], [3.039, 3.747, 2.008], [9.883, 2.107, 0.056], [2.97, 0.834, 3.864], [1.607, 8.672, 2.314], [9.523, 6.955, 6.674], [3.528, 4.052, 8.129], [3.547, 0.176, 9.366], [8.911, 4.881, 11.092], [1.21, 8.228, 7.385], [10.4, 9.297, 5.978], [6.923, 9.305, 1.925], [1.341, 10.018, 4.725], [3.943, 9.31, 3.301], [9.807, 7.726, 1.267], [8.905, 6.676, 9.286], [7.54, 5.45, 5.897], [6.751, 6.782, 0.116], [0.281, 7.536, 10.136], [0.881, 10.669, 8.616], [2.897, 10.515, 6.773], [2.505, 5.928, 10.048], [11.04, 4.206, 9.609], [2.604, 8.948, 10.036], [6.235, 0.893, 8.14], [3.105, 6.032, 3.035], [1.082, 4.096, 3.805]], "Ta": [[8.606, 6.824, 0.021], [1.886, 7.508, 9.179], [6.45, 2.15, 0.48], [4.431, 0.109, 7.82], [7.555, 1.384, 4.139], [10.441, 3.89, 4.115], [2.692, 5.35, 0.895], [10.027, 7.632, 4.968], [2.439, 10.383, 2.954], [10.645, 10.616, 4.394], [4.416, 4.028, 6.496], [2.061, 6.647, 6.24], [1.083, 10.126, 6.898], [8.152, 6.088, 7.646], [9.377, 3.447, 9.964], [1.733, 4.12, 8.921], [10.424, 1.441, 1.803], [7.457, 2.27, 7.771], [2.639, 1.978, 0.768], [6.783, 8.797, 3.791], [7.864, 10.141, 0.563], [7.64, 5.241, 4.042], [5.999, 5.763, 1.6], [0.449, 8.259, 0.858], [5.046, 7.736, 6.874]]}}, "run_times": ["melt and quench on the learned potential PET-MAD-S 1.6 (with VASP's single points, to correct its pressure), 5 runs (99 to 100 atoms): 6,946 to 9,806 s each on 4 vCPUs (AMD EPYC).", "r²SCAN+rVV10 relaxation in VASP, 6 runs (99 to 100 atoms): 428 to 1,641 s each on 16 vCPUs (AMD EPYC, Intel Xeon).", "r²SCAN response to a field in VASP, 4 runs (99 to 100 atoms): 1,171 to 2,159 s each on 16 vCPUs (AMD EPYC, Intel Xeon).", "r²SCAN+rVV10 force constants in VASP, 4 runs (99 to 100 atoms): 468 to 894 s each on 16 vCPUs (AMD EPYC, Intel Xeon).", "r²SCAN+rVV10 elastic constants in VASP, 6 runs (99 to 100 atoms): 626 to 1,293 s each on 16 vCPUs (AMD EPYC, Intel Xeon).", "HSE06 levels in VASP, 4 runs (99 to 100 atoms): 209 to 467 s each on 16 vCPUs (AMD EPYC).", "r²SCAN optical spectrum in VASP, 4 runs (99 to 100 atoms): 417 to 936 s each on 16 vCPUs (AMD EPYC, Intel Xeon).", "melt and quench on the learned potential PET-MAD-S 1.6 (99 atoms): 3,576 s on 4 vCPUs (Intel Xeon)."]}